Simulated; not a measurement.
{"formula": "Ba(IO3)2·H2O", "space_group": "C2/c", "property": "relaxed structure and ground state", "method": {"name": "PBE", "program": "dft", "in_general": "The crystal is relaxed with density functional theory in a plane-wave PAW code, using PBE, a GGA functional, with spin. DFT starts from a learned potential's guess (PET-MAD or PET-OMat) where that lies near the starting structure, and from the starting structure too where the guess goes far. A few collinear magnetic orders are tried wherever a moment survives, and the relaxation keeps the starting symmetry unless such an order lowers it. All this is at 0 K, for perfectly ordered crystals, without zero-point energy, spin–orbit coupling, a Hubbard U or long-range dispersion forces."}, "values": {"volume_Å3_per_atom": 15.91, "density_g_per_cm3": 4.39, "formation_energy_eV_per_atom": -1.036, "band_gap_eV": 3.69, "least_direct_gap_eV": 3.76, "magnetic_order": "none"}, "structure": {"cell": {"a": 13.623, "b": 8.248, "c": 9.115, "beta": 131.78}, "sites": [["Ba", "4e", 0, 0.1442, 0.25], ["H", "8f", 0.0314, 0.2523, 0.8619], ["I", "8f", 0.1831, 0.4706, 0.6922], ["O", "4e", 0, 0.8168, 0.25], ["O", "8f", 0.0825, 0.3427, 0.0844], ["O", "8f", 0.1515, 0.0546, 0.6356], ["O", "8f", 0.1803, 0.4086, 0.4966]], "relaxed_in": "PBE", "starting_structure": "a measured one from the Crystallography Open Database", "before_relaxation": {"space_group": "C2/c", "cell": {"a": 13.169, "b": 7.987, "c": 9.048, "beta": 131.23}, "sites": [["Ba", "4e", 0, 0.1412, 0.25], ["H", "8f", 0.0321, 0.26, 0.8604], ["I", "8f", 0.1882, 0.4663, 0.6974], ["O", "4e", 0, 0.8015, 0.25], ["O", "8f", 0.0892, 0.343, 0.0969], ["O", "8f", 0.145, 0.0503, 0.6326], ["O", "8f", 0.1864, 0.4098, 0.5028]]}}, "measured": ["Measured at an unlisted temperature: a = 13.169 Å, b = 7.987 Å, c = 9.048 Å and β = 131.23° (Kellersohn et al., Acta Crystallographica B, 1992; COD 2100756). The relaxed volume is 6.7% larger. In the measured cell, the relaxed fractional coordinates put every atom within 0.13 Å of its measured place."], "notes_on_the_results": {"notes": ["Relaxed Ba(IO₃)₂·H₂O: space group C2/c, 24 atoms in the primitive cell, 15.91 Å³ per atom, 4.39 g/cm³", "Neighbours: Ba has 11 O (7 at 2.70 to 2.91 and 4 at 3.30 to 3.33 Å). H has 1 O at 0.98 Å, and faces 1 O at 1.81 Å (O–H···O 168°). I has 3 O (1 at 1.82, 1 at 1.83 and 1 at 1.85 Å) [IO₃ trigonal pyramid]. O1 has 2 H at 0.98 Å (109° apart) and 1 Ba at 2.70 Å. O2 has 1 H at 1.81 Å on another atom, 1 I at 1.85 Å and 1 Ba at 2.91 Å. O3 and O4 have 1 I at 1.82 to 1.83 Å and 2 Ba (1 at 2.74 to 2.91 and 1 at 3.30 to 3.33 Å).", "Formation energy: −1.036 eV per atom, from bcc Ba (space group Im-3m), H₂ molecules, solid I₂ (space group Cmce) and O₂ molecules.", "Magnetism: no moments survive from a start with parallel spins.", "Band gap (PBE): 3.69 eV, indirect, from a point near k = (0, 0.42, 0) to the zone-boundary point k = (0.5, 0.5, 0). The least direct gap is 3.76 eV, at a point near k = (0.36, 0.5, 0.02). Here k is in the reciprocal axes of the conventional cell."]}, "run_times": {"this_calculation": ["PBE single point, 2 runs (24 atoms): 10 s (3×3×3 k-mesh, spin-polarised) and 12 s (96 k-points) on 4 vCPUs (AMD EPYC).", "PBE relaxation (24 atoms, 3×3×3 k-mesh, 9 steps): 8 s on 16 vCPUs (Intel Xeon).", "PBE single point with band energies (24 atoms, 3×3×3 k-mesh, bands at 75 k-points): 11 s on 16 vCPUs (AMD EPYC).", "PBE single point with band energies, 2 runs (24 atoms, 3×3×3 k-mesh): 8 s (bands at 15 k-points) and 10 s (bands at 32 k-points) on 4 vCPUs (AMD EPYC).", "Together these used 7.7 vCPU-minutes."]}}